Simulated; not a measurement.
{"formula": "In2SnBr6", "space_group": "R3", "property": "effective masses", "method": {"name": "r²SCAN+rVV10 without spin–orbit coupling or phonons, as the bare bands' conductivity masses, averaged over each edge's carriers at 300 K", "program": "The DFT code and BoltzTraP2 26.3.1", "known_error": "In our tests against HSE06 with spin–orbit coupling, r²SCAN's mean masses were 8% off for the electrons of 12 semiconductors and 13% off for the holes of nine, which were mostly too light."}, "notes": ["A carrier's mass is the harmonic mean over directions.", "The distance to the next band is the least at one k-point, among the states within 0.1 eV of the edge.", "Spin–orbit coupling on its heavy atoms can change the masses markedly.", "Coordinates of k are in the reciprocal axes of the conventional cell.", "The remaining notes are on the crystal's structure and ground state.", "The gap of a halide in r²SCAN+rVV10 is typically 25 to 35% too narrow, by our tests."], "structure": {"cell": {"a": 7.441, "c": 18.257}, "sites": [["In", "3a", 0, 0, 0], ["In", "3a", 0, 0, 0.2746], ["Sn", "3a", 0, 0, 0.4766], ["Br", "9b", 0.0155, 0.4445, 0.039], ["Br", "9b", 0.0831, 0.7504, 0.8666]], "relaxed_in": "r²SCAN+rVV10", "starting_structure": "a calculated one from the Alexandria database"}, "values": {"electron_mass_mₑ": 0.76, "electron_masses_by_direction_mₑ": {"in the ab plane": 1.0, "along c": 0.5}, "electron_density_of_states_mass_mₑ": 0.8, "effective_density_of_conduction_states_at_300_K_per_cm3": 1.8e+19, "conduction_bottom_at": "Γ", "distance_to_the_next_conduction_band_eV": 1.45, "hole_mass_mₑ": 2.4, "hole_masses_by_direction_mₑ": {"in the ab plane": 5.2, "along c": 1.1}, "hole_density_of_states_mass_mₑ": 5.6, "effective_density_of_valence_states_at_300_K_per_cm3": 3.4e+20, "valence_top_at": "near k = (0.11, 0.12, 1.5)", "distance_to_the_next_valence_band_eV": 0.45}, "ground_state": {"method": "r²SCAN+rVV10", "program": "dft", "energy_above_hull_meV_per_atom": 30, "magnetic_order": "none"}, "run_times": {"this_property": ["r²SCAN+rVV10 single point with band energies, 2 runs (9 atoms, 3×3×3 k-mesh): 8 s (bands at 1 k-point) and 20 s (bands at 40 k-points) on 4 vCPUs (Intel Xeon).", "r²SCAN+rVV10 single point with band energies, 4 runs (9 atoms, 3×3×3 k-mesh): from 18 s (bands at 263 k-points) to 35 s (bands at 320 k-points) on 16 vCPUs (Intel Xeon), summing to 1.7 min.", "BoltzTraP2, band interpolation and Boltzmann transport (9 atoms, 2 bands, 535 irreducible k-points): 4 s on 4 vCPUs (AMD EPYC).", "Together these used 29 vCPU-minutes."]}}